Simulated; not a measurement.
{"formula": "NpNiSi3", "space_group": "I4mm", "property": "relaxed structure and formation energy", "method": {"name": "r²SCAN", "program": "dft", "known_error": "On compounds of Pa to Cm in our tests, with or without rVV10, it missed over 50 measured formation enthalpies by 0.07 to 0.08 eV per atom and 147 volumes by 2.2% on average."}, "notes": ["A learned potential took the relaxation's first steps, and DFT finished it. No distortion of lower symmetry was looked for, except any that an order of spins or orbitals brings, so the crystal may be unstable against one.", "The values with spin–orbit coupling rest on a further run, with no atom moved and the spins started along c. All the others leave it out. With Pa to Cm we haven't tested the coupling's effect on the formation energy against measurement, and it can differ much between functionals and between programs.", "The hull is built from a list of measured and predicted phases of these elements, in the same method. Most of those were relaxed by a learned potential and then loosely by DFT, which in a few left the potential's cell as it was.", "In our tests the cohesive energies of 22 transition metals missed by 0.4 eV per atom on average, and a compound carries its elements' errors in proportion.", "In our tests the cohesive energies of Th to Cm missed by up to 1 eV per atom.", "The states at the Fermi level are averaged over about 0.1 eV.", "A label such as Si1 counts that element's sites, in the structure's order.", "Our list of phases has no other structure of this formula, so none was compared.", "A partly filled 5f shell has several states in r²SCAN, and a calculation can end in one that is up to 0.1 eV per atom above the lowest, with another gap and another ranking of the magnetic orders. In our tests, r²SCAN's volumes for metals with moments on uranium, plutonium or americium ran from 6% too small to 15% too large.", "The moments on neptunium are the spins alone, without the orbital moment, which opposes the spin and is usually as large or larger. The real moments on neptunium, and their order, may be quite different, and in many such metals they vanish.", "Neptunium has no stable isotope, so this crystal is radioactive.", "DFT can miss strong correlation in the 5f bands of neptunium, so the real states at the Fermi level may be quite different.", "r²SCAN can give a metal moments that are too large, or that the real one lacks, and can choose the wrong order."], "caution": "Some of these results are doubtful; see the notes after them.", "values": {"formation_energy_eV_per_atom": -0.601, "energy_above_hull_meV_per_atom": 5, "cohesive_energy_eV_per_atom": 5.2, "band_gap_eV": 0.0, "states_at_fermi_level_per_eV_per_atom": 0.3, "unenhanced_sommerfeld_coefficient_mJ_per_K2_per_mol_of_atoms": 0.72, "density_g_per_cm3": 8.0, "volume_Å3_per_atom": 15.78, "magnetic_order": "ferromagnetic", "kind_of_order_is_decided_in_this_method": false, "net_moment_μB_per_formula_unit": 3.92, "formation_energy_with_spin_orbit_eV_per_atom": -0.576, "band_gap_with_spin_orbit_eV": 0.0, "states_at_fermi_level_with_spin_orbit_per_eV_per_atom": 0.32, "dimensions_of_bonding": 3, "is_polar": true, "nearest_neighbours_Å": {"Ni–Si": 2.25, "Np–Si": 3.02}, "neighbours": {"Np": "12 Si (4 at 3.02, 4 at 3.05 and 4 at 3.16 Å) and 5 Ni (1 at 3.23 and 4 at 3.24 Å)", "Ni": "5 Si (1 at 2.25 and 4 at 2.27 Å) and 5 Np (1 at 3.23 and 4 at 3.24 Å)", "Si1": "1 Ni at 2.25 Å, 4 Si at 2.51 Å and 4 Np at 3.02 Å", "Si2": "2 Ni at 2.27 Å (129° apart), 2 Si at 2.51 Å and 4 Np (2 at 3.05 and 2 at 3.16 Å) [4 more Si at 2.91 Å]"}, "lowest_mixture_of_other_formulas": [{"formula": "NpNiSi2", "space_group": "Cmcm", "share_of_atoms": 0.8, "formation_energy_eV_per_atom": -0.758, "structure_is_by_analogy": true}, {"formula": "Si", "share_of_atoms": 0.2}], "energy_above_that_mixture_meV_per_atom": 5}, "structure": {"cell": {"a": 4.115, "c": 9.321}, "sites": [["Np", "2a", 0, 0, 0], ["Ni", "2a", 0, 0, 0.3464], ["Si", "2a", 0, 0, 0.5875], ["Si", "4b", 0, 0.5, 0.2422]], "relaxed_in": "r²SCAN", "before_relaxation": {"source": "a calculated one from the Open Quantum Materials Database", "space_group": "I4mm", "cell": {"a": 4.082, "c": 9.419}, "sites": [["Np", "2a", 0, 0, 0], ["Ni", "2a", 0, 0, 0.3431], ["Si", "2a", 0, 0, 0.5805], ["Si", "4b", 0, 0.5, 0.2397]]}}, "notes_on_the_results": {"notes": ["The formation energy is relative to α-Np, ferromagnetic fcc Ni and diamond Si.", "The relaxed crystal is itself among the listed phases, one from OQMD.", "The magnetic order is undecided, since an order that lay near or below parallel spins in rougher runs has no final run on this structure.", "A distortion to a lower symmetry strains the crystal by up to 0.3% and shifts atoms by up to 0.03 Å, which is averaged out in the structure that is given."]}, "run_times": {"relaxation_and_ground_state": ["The learned potential PET-OMat, first guess at the structure, which DFT may not use (5 atoms): 6 s on 4 vCPUs (Intel Xeon).", "r²SCAN single point, 8 runs (spin-polarised): from 11 s (5 atoms, 128 k-points) to 85 s (5 atoms, 1,152 k-points) on 4 vCPUs (Intel Xeon), summing to 5.5 min.", "r²SCAN single point, 5 runs (spin-polarised): from 48 s (10 atoms, 256 k-points, light settings) to 3.8 min (10 atoms, 648 k-points) on 16 vCPUs, summing to 7.5 min.", "r²SCAN relaxation (5 atoms, 512 k-points, spin-polarised, 5 steps): 2.0 min on 4 vCPUs (Intel Xeon).", "r²SCAN relaxation, 3 runs (10 atoms, spin-polarised): from 4.0 min (240 k-points, 4 steps) to 6.0 min (648 k-points, 5 steps) on 16 vCPUs (Intel Xeon), summing to 14 min.", "r²SCAN single point with band energies (5 atoms, 1,152 k-points, bands at 690 k-points, spin-polarised): 82 s on 16 vCPUs (Intel Xeon).", "r²SCAN single point with density of states (5 atoms, 245 k-points, 1,960-point k-mesh for the density of states, spin-polarised): 28 s on 16 vCPUs (Intel Xeon).", "r²SCAN+SOC single point with density of states (5 atoms, 245 k-points, 1,960-point k-mesh for the density of states): 3.8 min on 16 vCPUs (Intel Xeon).", "Together these used 7.8 vCPU-hours."]}}